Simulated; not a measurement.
{"series": "the dangling bond left at site 110 in a stack of SiO₂ on Si(001) (model 3), and in stacks of the same bonding, by the stack's biaxial strain", "what_changes": "the stack's biaxial strain", "about": "These values are gathered from the members' own records, and the series may have further members that aren't given here. A pair of members is compared in the methods that have both. The methods disagree on it if two put it in opposite orders, each by more than any stated margin, and it's otherwise too close to tell if one is within that margin. Signs are counted likewise. A percentage is null where the mean size is within the margin. Agreement between methods doesn't show that they're right.", "quantities": [{"quantity": "the level +1/0, in eV over the valence edge that each member names", "methods_and_checks": [{"for": ["-1.5%: a dangling bond on Si, backed by three Si, 0.9 Å into the Si from interface 2, squeezed Si(001) under SiO₂ (at H110), from the valence edge of Si"], "about": "Plane-wave PAW DFT, with waves that fade out about a cutoff of 510 eV and end at 561, the one k-point (¼, ¼, ¼) and 0.01 eV of Gaussian smearing. The meta-GGA r²SCAN and the screened hybrid HSE06 each relaxed all the atoms, at a fixed lattice. Each cell is a periodic stack of 200 to 350 atoms or so, and a charge's images are corrected for in a model of layered dielectrics. Each charge has the lowest form that a search found near that site with the charge kept at the defect. Where a level lies outside the stack's gap, one of its charges is only metastable, and may lie several eV over a form that gives its carrier to the bands. A layer's band edges are calculated apart, in the same functional on a k-mesh, and lined up by the potential at its inner atoms. They are the bulk material's, and lack a thin layer's confinement, though a monolayer's are those of the lone sheet. A crystal's have r²SCAN's shift from spin–orbit coupling, which nothing else has, and a glass's lie in the tails of its bands. Against 10 measured levels of dangling bonds at Si and SiC under SiO₂, HSE06 was 0.58 eV off on average (28% of the gap). That failed our check, as it did no better between like cases than predicting no change. On Si its +1/0 levels were on average 0.31 eV too low (28%), and its 0/−1 levels 0.13 eV too high (12%). On SiC those of a C adatom over a second-layer C, which may not be the measured centre, were 2.01 eV too high (62%). Against 46 measured levels of main-group defects in bulk crystals, placed in the middle of such stacks' channels, HSE06 gave a value for 43, and was 0.13 eV off on average (7% of the gap). That missed our marks, but beat predicting no change between like cases. Against 24 measured levels of transition metals placed likewise, HSE06 was 0.18 eV off on average (13% of the gap). That passed our check. Against 9 measured levels in insulators, which are less surely assigned, HSE06 gave a value for 7, and was 0.54 eV off on average (8% of the insulator's calculated gap), mostly too low. That missed our marks, but beat predicting no change between like cases. Against 36 measured valence offsets at insulators, HSE06 was 0.73 eV off on average (36% of their size), mostly too low. That missed our marks, but beat predicting no change between like cases. HSE06's isotropic hyperfine couplings were a median of 22% from 9 measured ones. That missed our marks, but beat predicting no change between like cases. On SiO₂ on squeezed Si(001): The disorder of so small a cell leaves a built-in field of about 0.5 V/nm in the film, in HSE06, which shifts its levels with depth."}, {"for": ["0%: a dangling bond on Si, backed by three Si, 0.9 Å into the Si from interface 2, Si(001) under SiO₂ (at H110), from the valence edge of Si"], "about": "Plane-wave PAW DFT, with waves that fade out about a cutoff of 510 eV and end at 561, the one k-point (¼, ¼, ¼) and 0.01 eV of Gaussian smearing. The meta-GGA r²SCAN and the screened hybrid HSE06 each relaxed all the atoms, at a fixed lattice. Each cell is a periodic stack of 200 to 350 atoms or so, and a charge's images are corrected for in a model of layered dielectrics. Each charge has the lowest form that a search found near that site with the charge kept at the defect. Where a level lies outside the stack's gap, one of its charges is only metastable, and may lie several eV over a form that gives its carrier to the bands. A layer's band edges are calculated apart, in the same functional on a k-mesh, and lined up by the potential at its inner atoms. They are the bulk material's, and lack a thin layer's confinement, though a monolayer's are those of the lone sheet. A crystal's have r²SCAN's shift from spin–orbit coupling, which nothing else has, and a glass's lie in the tails of its bands. Against 10 measured levels of dangling bonds at Si and SiC under SiO₂, HSE06 was 0.58 eV off on average (28% of the gap). That failed our check, as it did no better between like cases than predicting no change. On Si its +1/0 levels were on average 0.31 eV too low (28%), and its 0/−1 levels 0.13 eV too high (12%). On SiC those of a C adatom over a second-layer C, which may not be the measured centre, were 2.01 eV too high (62%). Against 46 measured levels of main-group defects in bulk crystals, placed in the middle of such stacks' channels, HSE06 gave a value for 43, and was 0.13 eV off on average (7% of the gap). That missed our marks, but beat predicting no change between like cases. Against 24 measured levels of transition metals placed likewise, HSE06 was 0.18 eV off on average (13% of the gap). That passed our check. Against 9 measured levels in insulators, which are less surely assigned, HSE06 gave a value for 7, and was 0.54 eV off on average (8% of the insulator's calculated gap), mostly too low. That missed our marks, but beat predicting no change between like cases. Against 36 measured valence offsets at insulators, HSE06 was 0.73 eV off on average (36% of their size), mostly too low. That missed our marks, but beat predicting no change between like cases. HSE06's isotropic hyperfine couplings were a median of 22% from 9 measured ones. That missed our marks, but beat predicting no change between like cases. On SiO₂ on Si(001) (model 3): The disorder of so small a cell leaves a built-in field of about 0.5 V/nm in the film, in HSE06, which shifts its levels with depth."}, {"for": ["+1.5%: a dangling bond on Si, backed by three Si, 0.9 Å into the Si from interface 2, stretched Si(001) under SiO₂ (at H110), from the valence edge of Si"], "about": "Plane-wave PAW DFT, with waves that fade out about a cutoff of 510 eV and end at 561, the one k-point (¼, ¼, ¼) and 0.01 eV of Gaussian smearing. The meta-GGA r²SCAN and the screened hybrid HSE06 each relaxed all the atoms, at a fixed lattice. Each cell is a periodic stack of 200 to 350 atoms or so, and a charge's images are corrected for in a model of layered dielectrics. Each charge has the lowest form that a search found near that site with the charge kept at the defect. Where a level lies outside the stack's gap, one of its charges is only metastable, and may lie several eV over a form that gives its carrier to the bands. A layer's band edges are calculated apart, in the same functional on a k-mesh, and lined up by the potential at its inner atoms. They are the bulk material's, and lack a thin layer's confinement, though a monolayer's are those of the lone sheet. A crystal's have r²SCAN's shift from spin–orbit coupling, which nothing else has, and a glass's lie in the tails of its bands. Against 10 measured levels of dangling bonds at Si and SiC under SiO₂, HSE06 was 0.58 eV off on average (28% of the gap). That failed our check, as it did no better between like cases than predicting no change. On Si its +1/0 levels were on average 0.31 eV too low (28%), and its 0/−1 levels 0.13 eV too high (12%). On SiC those of a C adatom over a second-layer C, which may not be the measured centre, were 2.01 eV too high (62%). Against 46 measured levels of main-group defects in bulk crystals, placed in the middle of such stacks' channels, HSE06 gave a value for 43, and was 0.13 eV off on average (7% of the gap). That missed our marks, but beat predicting no change between like cases. Against 24 measured levels of transition metals placed likewise, HSE06 was 0.18 eV off on average (13% of the gap). That passed our check. Against 9 measured levels in insulators, which are less surely assigned, HSE06 gave a value for 7, and was 0.54 eV off on average (8% of the insulator's calculated gap), mostly too low. That missed our marks, but beat predicting no change between like cases. Against 36 measured valence offsets at insulators, HSE06 was 0.73 eV off on average (36% of their size), mostly too low. That missed our marks, but beat predicting no change between like cases. HSE06's isotropic hyperfine couplings were a median of 22% from 9 measured ones. That missed our marks, but beat predicting no change between like cases. On SiO₂ on stretched Si(001): The disorder of so small a cell leaves a built-in field of about 0.5 V/nm in the film, in HSE06, which shifts its levels with depth."}], "members": [{"member": "-1.5%: a dangling bond on Si, backed by three Si, 0.9 Å into the Si from interface 2, squeezed Si(001) under SiO₂ (at H110), from the valence edge of Si", "HSE06": -0.22, "HISS": -0.13, "TASK": -0.54}, {"member": "0%: a dangling bond on Si, backed by three Si, 0.9 Å into the Si from interface 2, Si(001) under SiO₂ (at H110), from the valence edge of Si", "HSE06": -0.12, "HISS": -0.02, "TASK": -0.42, "r²SCAN": -0.3}, {"member": "+1.5%: a dangling bond on Si, backed by three Si, 0.9 Å into the Si from interface 2, stretched Si(001) under SiO₂ (at H110), from the valence edge of Si", "HSE06": -0.2, "HISS": -0.1, "TASK": -0.5, "r²SCAN": -0.41}], "agreement": {"margin": 0.05, "HISS against HSE06": {"on_each_member's_sign": {"agree": 2, "disagree": 0, "too_close_to_tell": 1}, "on_each_pair's_order": {"agree": 2, "disagree": 0, "too_close_to_tell": 1}, "mean_difference": 0.0967, "mean_absolute_difference_as_percent_of_the_mean_size": 53.7, "mean_absolute_difference_in_changes_between_members_as_percent_of_their_mean_size": 10.0}, "TASK against HSE06": {"on_each_member's_sign": {"agree": 3, "disagree": 0}, "on_each_pair's_order": {"agree": 2, "disagree": 0, "too_close_to_tell": 1}, "mean_difference": -0.307, "mean_absolute_difference_as_percent_of_the_mean_size": 170.4, "mean_absolute_difference_in_changes_between_members_as_percent_of_their_mean_size": 20.0}, "r²SCAN against HSE06": {"on_each_member's_sign": {"agree": 2, "disagree": 0}, "on_each_pair's_order": {"agree": 1, "disagree": 0}, "mean_difference": -0.195, "mean_absolute_difference_as_percent_of_the_mean_size": 121.9, "mean_absolute_difference_in_changes_between_members_as_percent_of_their_mean_size": 37.5}}}, {"quantity": "the level 0/−1, in eV over the valence edge that each member names", "methods_and_checks": [{"for": ["-1.5%: a dangling bond on Si, backed by three Si, 0.9 Å into the Si from interface 2, squeezed Si(001) under SiO₂ (at H110), from the valence edge of Si"], "about": "Plane-wave PAW DFT, with waves that fade out about a cutoff of 510 eV and end at 561, the one k-point (¼, ¼, ¼) and 0.01 eV of Gaussian smearing. The meta-GGA r²SCAN and the screened hybrid HSE06 each relaxed all the atoms, at a fixed lattice. Each cell is a periodic stack of 200 to 350 atoms or so, and a charge's images are corrected for in a model of layered dielectrics. Each charge has the lowest form that a search found near that site with the charge kept at the defect. Where a level lies outside the stack's gap, one of its charges is only metastable, and may lie several eV over a form that gives its carrier to the bands. A layer's band edges are calculated apart, in the same functional on a k-mesh, and lined up by the potential at its inner atoms. They are the bulk material's, and lack a thin layer's confinement, though a monolayer's are those of the lone sheet. A crystal's have r²SCAN's shift from spin–orbit coupling, which nothing else has, and a glass's lie in the tails of its bands. Against 10 measured levels of dangling bonds at Si and SiC under SiO₂, HSE06 was 0.58 eV off on average (28% of the gap). That failed our check, as it did no better between like cases than predicting no change. On Si its +1/0 levels were on average 0.31 eV too low (28%), and its 0/−1 levels 0.13 eV too high (12%). On SiC those of a C adatom over a second-layer C, which may not be the measured centre, were 2.01 eV too high (62%). Against 46 measured levels of main-group defects in bulk crystals, placed in the middle of such stacks' channels, HSE06 gave a value for 43, and was 0.13 eV off on average (7% of the gap). That missed our marks, but beat predicting no change between like cases. Against 24 measured levels of transition metals placed likewise, HSE06 was 0.18 eV off on average (13% of the gap). That passed our check. Against 9 measured levels in insulators, which are less surely assigned, HSE06 gave a value for 7, and was 0.54 eV off on average (8% of the insulator's calculated gap), mostly too low. That missed our marks, but beat predicting no change between like cases. Against 36 measured valence offsets at insulators, HSE06 was 0.73 eV off on average (36% of their size), mostly too low. That missed our marks, but beat predicting no change between like cases. HSE06's isotropic hyperfine couplings were a median of 22% from 9 measured ones. That missed our marks, but beat predicting no change between like cases. On SiO₂ on squeezed Si(001): The disorder of so small a cell leaves a built-in field of about 0.5 V/nm in the film, in HSE06, which shifts its levels with depth."}, {"for": ["0%: a dangling bond on Si, backed by three Si, 0.9 Å into the Si from interface 2, Si(001) under SiO₂ (at H110), from the valence edge of Si"], "about": "Plane-wave PAW DFT, with waves that fade out about a cutoff of 510 eV and end at 561, the one k-point (¼, ¼, ¼) and 0.01 eV of Gaussian smearing. The meta-GGA r²SCAN and the screened hybrid HSE06 each relaxed all the atoms, at a fixed lattice. Each cell is a periodic stack of 200 to 350 atoms or so, and a charge's images are corrected for in a model of layered dielectrics. Each charge has the lowest form that a search found near that site with the charge kept at the defect. Where a level lies outside the stack's gap, one of its charges is only metastable, and may lie several eV over a form that gives its carrier to the bands. A layer's band edges are calculated apart, in the same functional on a k-mesh, and lined up by the potential at its inner atoms. They are the bulk material's, and lack a thin layer's confinement, though a monolayer's are those of the lone sheet. A crystal's have r²SCAN's shift from spin–orbit coupling, which nothing else has, and a glass's lie in the tails of its bands. Against 10 measured levels of dangling bonds at Si and SiC under SiO₂, HSE06 was 0.58 eV off on average (28% of the gap). That failed our check, as it did no better between like cases than predicting no change. On Si its +1/0 levels were on average 0.31 eV too low (28%), and its 0/−1 levels 0.13 eV too high (12%). On SiC those of a C adatom over a second-layer C, which may not be the measured centre, were 2.01 eV too high (62%). Against 46 measured levels of main-group defects in bulk crystals, placed in the middle of such stacks' channels, HSE06 gave a value for 43, and was 0.13 eV off on average (7% of the gap). That missed our marks, but beat predicting no change between like cases. Against 24 measured levels of transition metals placed likewise, HSE06 was 0.18 eV off on average (13% of the gap). That passed our check. Against 9 measured levels in insulators, which are less surely assigned, HSE06 gave a value for 7, and was 0.54 eV off on average (8% of the insulator's calculated gap), mostly too low. That missed our marks, but beat predicting no change between like cases. Against 36 measured valence offsets at insulators, HSE06 was 0.73 eV off on average (36% of their size), mostly too low. That missed our marks, but beat predicting no change between like cases. HSE06's isotropic hyperfine couplings were a median of 22% from 9 measured ones. That missed our marks, but beat predicting no change between like cases. On SiO₂ on Si(001) (model 3): The disorder of so small a cell leaves a built-in field of about 0.5 V/nm in the film, in HSE06, which shifts its levels with depth."}, {"for": ["+1.5%: a dangling bond on Si, backed by three Si, 0.9 Å into the Si from interface 2, stretched Si(001) under SiO₂ (at H110), from the valence edge of Si"], "about": "Plane-wave PAW DFT, with waves that fade out about a cutoff of 510 eV and end at 561, the one k-point (¼, ¼, ¼) and 0.01 eV of Gaussian smearing. The meta-GGA r²SCAN and the screened hybrid HSE06 each relaxed all the atoms, at a fixed lattice. Each cell is a periodic stack of 200 to 350 atoms or so, and a charge's images are corrected for in a model of layered dielectrics. Each charge has the lowest form that a search found near that site with the charge kept at the defect. Where a level lies outside the stack's gap, one of its charges is only metastable, and may lie several eV over a form that gives its carrier to the bands. A layer's band edges are calculated apart, in the same functional on a k-mesh, and lined up by the potential at its inner atoms. They are the bulk material's, and lack a thin layer's confinement, though a monolayer's are those of the lone sheet. A crystal's have r²SCAN's shift from spin–orbit coupling, which nothing else has, and a glass's lie in the tails of its bands. Against 10 measured levels of dangling bonds at Si and SiC under SiO₂, HSE06 was 0.58 eV off on average (28% of the gap). That failed our check, as it did no better between like cases than predicting no change. On Si its +1/0 levels were on average 0.31 eV too low (28%), and its 0/−1 levels 0.13 eV too high (12%). On SiC those of a C adatom over a second-layer C, which may not be the measured centre, were 2.01 eV too high (62%). Against 46 measured levels of main-group defects in bulk crystals, placed in the middle of such stacks' channels, HSE06 gave a value for 43, and was 0.13 eV off on average (7% of the gap). That missed our marks, but beat predicting no change between like cases. Against 24 measured levels of transition metals placed likewise, HSE06 was 0.18 eV off on average (13% of the gap). That passed our check. Against 9 measured levels in insulators, which are less surely assigned, HSE06 gave a value for 7, and was 0.54 eV off on average (8% of the insulator's calculated gap), mostly too low. That missed our marks, but beat predicting no change between like cases. Against 36 measured valence offsets at insulators, HSE06 was 0.73 eV off on average (36% of their size), mostly too low. That missed our marks, but beat predicting no change between like cases. HSE06's isotropic hyperfine couplings were a median of 22% from 9 measured ones. That missed our marks, but beat predicting no change between like cases. On SiO₂ on stretched Si(001): The disorder of so small a cell leaves a built-in field of about 0.5 V/nm in the film, in HSE06, which shifts its levels with depth."}], "members": [{"member": "-1.5%: a dangling bond on Si, backed by three Si, 0.9 Å into the Si from interface 2, squeezed Si(001) under SiO₂ (at H110), from the valence edge of Si", "HSE06": 0.8, "HISS": 1.14, "TASK": 0.62, "r²SCAN": 0.54}, {"member": "0%: a dangling bond on Si, backed by three Si, 0.9 Å into the Si from interface 2, Si(001) under SiO₂ (at H110), from the valence edge of Si", "HSE06": 0.94, "HISS": 1.28, "TASK": 0.77, "r²SCAN": 0.67}, {"member": "+1.5%: a dangling bond on Si, backed by three Si, 0.9 Å into the Si from interface 2, stretched Si(001) under SiO₂ (at H110), from the valence edge of Si", "HSE06": 0.88, "HISS": 1.2, "TASK": 0.7, "r²SCAN": 0.61}], "agreement": {"margin": 0.05, "HISS against HSE06": {"on_each_member's_sign": {"agree": 3, "disagree": 0}, "on_each_pair's_order": {"agree": 3, "disagree": 0}, "mean_difference": 0.333, "mean_absolute_difference_as_percent_of_the_mean_size": 38.2, "mean_absolute_difference_in_changes_between_members_as_percent_of_their_mean_size": 14.3}, "TASK against HSE06": {"on_each_member's_sign": {"agree": 3, "disagree": 0}, "on_each_pair's_order": {"agree": 3, "disagree": 0}, "mean_difference": -0.177, "mean_absolute_difference_as_percent_of_the_mean_size": 20.2, "mean_absolute_difference_in_changes_between_members_as_percent_of_their_mean_size": 7.1}, "r²SCAN against HSE06": {"on_each_member's_sign": {"agree": 3, "disagree": 0}, "on_each_pair's_order": {"agree": 3, "disagree": 0}, "mean_difference": -0.267, "mean_absolute_difference_as_percent_of_the_mean_size": 30.5, "mean_absolute_difference_in_changes_between_members_as_percent_of_their_mean_size": 7.1}}}, {"quantity": "the formation energy of charge +1, in eV, from the site with its H, with atoms exchanged with their elements and the Fermi level at the valence edge that each member names", "methods_and_checks": [{"for": ["-1.5%: a dangling bond on Si, backed by three Si, 0.9 Å into the Si from interface 2, squeezed Si(001) under SiO₂ (at H110), from the valence edge of Si"], "about": "Plane-wave PAW DFT, with waves that fade out about a cutoff of 510 eV and end at 561, the one k-point (¼, ¼, ¼) and 0.01 eV of Gaussian smearing. The meta-GGA r²SCAN and the screened hybrid HSE06 each relaxed all the atoms, at a fixed lattice. Each cell is a periodic stack of 200 to 350 atoms or so, and a charge's images are corrected for in a model of layered dielectrics. Each charge has the lowest form that a search found near that site with the charge kept at the defect. Where a level lies outside the stack's gap, one of its charges is only metastable, and may lie several eV over a form that gives its carrier to the bands. A layer's band edges are calculated apart, in the same functional on a k-mesh, and lined up by the potential at its inner atoms. They are the bulk material's, and lack a thin layer's confinement, though a monolayer's are those of the lone sheet. A crystal's have r²SCAN's shift from spin–orbit coupling, which nothing else has, and a glass's lie in the tails of its bands. Against 10 measured levels of dangling bonds at Si and SiC under SiO₂, HSE06 was 0.58 eV off on average (28% of the gap). That failed our check, as it did no better between like cases than predicting no change. On Si its +1/0 levels were on average 0.31 eV too low (28%), and its 0/−1 levels 0.13 eV too high (12%). On SiC those of a C adatom over a second-layer C, which may not be the measured centre, were 2.01 eV too high (62%). Against 46 measured levels of main-group defects in bulk crystals, placed in the middle of such stacks' channels, HSE06 gave a value for 43, and was 0.13 eV off on average (7% of the gap). That missed our marks, but beat predicting no change between like cases. Against 24 measured levels of transition metals placed likewise, HSE06 was 0.18 eV off on average (13% of the gap). That passed our check. Against 9 measured levels in insulators, which are less surely assigned, HSE06 gave a value for 7, and was 0.54 eV off on average (8% of the insulator's calculated gap), mostly too low. That missed our marks, but beat predicting no change between like cases. Against 36 measured valence offsets at insulators, HSE06 was 0.73 eV off on average (36% of their size), mostly too low. That missed our marks, but beat predicting no change between like cases. HSE06's isotropic hyperfine couplings were a median of 22% from 9 measured ones. That missed our marks, but beat predicting no change between like cases. On SiO₂ on squeezed Si(001): The disorder of so small a cell leaves a built-in field of about 0.5 V/nm in the film, in HSE06, which shifts its levels with depth."}, {"for": ["0%: a dangling bond on Si, backed by three Si, 0.9 Å into the Si from interface 2, Si(001) under SiO₂ (at H110), from the valence edge of Si"], "about": "Plane-wave PAW DFT, with waves that fade out about a cutoff of 510 eV and end at 561, the one k-point (¼, ¼, ¼) and 0.01 eV of Gaussian smearing. The meta-GGA r²SCAN and the screened hybrid HSE06 each relaxed all the atoms, at a fixed lattice. Each cell is a periodic stack of 200 to 350 atoms or so, and a charge's images are corrected for in a model of layered dielectrics. Each charge has the lowest form that a search found near that site with the charge kept at the defect. Where a level lies outside the stack's gap, one of its charges is only metastable, and may lie several eV over a form that gives its carrier to the bands. A layer's band edges are calculated apart, in the same functional on a k-mesh, and lined up by the potential at its inner atoms. They are the bulk material's, and lack a thin layer's confinement, though a monolayer's are those of the lone sheet. A crystal's have r²SCAN's shift from spin–orbit coupling, which nothing else has, and a glass's lie in the tails of its bands. Against 10 measured levels of dangling bonds at Si and SiC under SiO₂, HSE06 was 0.58 eV off on average (28% of the gap). That failed our check, as it did no better between like cases than predicting no change. On Si its +1/0 levels were on average 0.31 eV too low (28%), and its 0/−1 levels 0.13 eV too high (12%). On SiC those of a C adatom over a second-layer C, which may not be the measured centre, were 2.01 eV too high (62%). Against 46 measured levels of main-group defects in bulk crystals, placed in the middle of such stacks' channels, HSE06 gave a value for 43, and was 0.13 eV off on average (7% of the gap). That missed our marks, but beat predicting no change between like cases. Against 24 measured levels of transition metals placed likewise, HSE06 was 0.18 eV off on average (13% of the gap). That passed our check. Against 9 measured levels in insulators, which are less surely assigned, HSE06 gave a value for 7, and was 0.54 eV off on average (8% of the insulator's calculated gap), mostly too low. That missed our marks, but beat predicting no change between like cases. Against 36 measured valence offsets at insulators, HSE06 was 0.73 eV off on average (36% of their size), mostly too low. That missed our marks, but beat predicting no change between like cases. HSE06's isotropic hyperfine couplings were a median of 22% from 9 measured ones. That missed our marks, but beat predicting no change between like cases. On SiO₂ on Si(001) (model 3): The disorder of so small a cell leaves a built-in field of about 0.5 V/nm in the film, in HSE06, which shifts its levels with depth."}, {"for": ["+1.5%: a dangling bond on Si, backed by three Si, 0.9 Å into the Si from interface 2, stretched Si(001) under SiO₂ (at H110), from the valence edge of Si"], "about": "Plane-wave PAW DFT, with waves that fade out about a cutoff of 510 eV and end at 561, the one k-point (¼, ¼, ¼) and 0.01 eV of Gaussian smearing. The meta-GGA r²SCAN and the screened hybrid HSE06 each relaxed all the atoms, at a fixed lattice. Each cell is a periodic stack of 200 to 350 atoms or so, and a charge's images are corrected for in a model of layered dielectrics. Each charge has the lowest form that a search found near that site with the charge kept at the defect. Where a level lies outside the stack's gap, one of its charges is only metastable, and may lie several eV over a form that gives its carrier to the bands. A layer's band edges are calculated apart, in the same functional on a k-mesh, and lined up by the potential at its inner atoms. They are the bulk material's, and lack a thin layer's confinement, though a monolayer's are those of the lone sheet. A crystal's have r²SCAN's shift from spin–orbit coupling, which nothing else has, and a glass's lie in the tails of its bands. Against 10 measured levels of dangling bonds at Si and SiC under SiO₂, HSE06 was 0.58 eV off on average (28% of the gap). That failed our check, as it did no better between like cases than predicting no change. On Si its +1/0 levels were on average 0.31 eV too low (28%), and its 0/−1 levels 0.13 eV too high (12%). On SiC those of a C adatom over a second-layer C, which may not be the measured centre, were 2.01 eV too high (62%). Against 46 measured levels of main-group defects in bulk crystals, placed in the middle of such stacks' channels, HSE06 gave a value for 43, and was 0.13 eV off on average (7% of the gap). That missed our marks, but beat predicting no change between like cases. Against 24 measured levels of transition metals placed likewise, HSE06 was 0.18 eV off on average (13% of the gap). That passed our check. Against 9 measured levels in insulators, which are less surely assigned, HSE06 gave a value for 7, and was 0.54 eV off on average (8% of the insulator's calculated gap), mostly too low. That missed our marks, but beat predicting no change between like cases. Against 36 measured valence offsets at insulators, HSE06 was 0.73 eV off on average (36% of their size), mostly too low. That missed our marks, but beat predicting no change between like cases. HSE06's isotropic hyperfine couplings were a median of 22% from 9 measured ones. That missed our marks, but beat predicting no change between like cases. On SiO₂ on stretched Si(001): The disorder of so small a cell leaves a built-in field of about 0.5 V/nm in the film, in HSE06, which shifts its levels with depth."}], "members": [{"member": "-1.5%: a dangling bond on Si, backed by three Si, 0.9 Å into the Si from interface 2, squeezed Si(001) under SiO₂ (at H110), from the valence edge of Si", "HSE06": 1.32, "HISS": 1.3}, {"member": "0%: a dangling bond on Si, backed by three Si, 0.9 Å into the Si from interface 2, Si(001) under SiO₂ (at H110), from the valence edge of Si", "HSE06": 1.22, "HISS": 1.19, "r²SCAN": 1.35}, {"member": "+1.5%: a dangling bond on Si, backed by three Si, 0.9 Å into the Si from interface 2, stretched Si(001) under SiO₂ (at H110), from the valence edge of Si", "HSE06": 1.29, "HISS": 1.27, "r²SCAN": 1.46}], "agreement": {"margin": 0.05, "all methods": {"on_each_member's_sign": {"agree": 3, "disagree": 0}, "on_each_pair's_order": {"agree": 2, "disagree": 0, "too_close_to_tell": 1}}, "HISS against HSE06": {"on_each_member's_sign": {"agree": 3, "disagree": 0}, "on_each_pair's_order": {"agree": 2, "disagree": 0, "too_close_to_tell": 1}, "mean_difference": -0.0233, "mean_absolute_difference_as_percent_of_the_mean_size": 1.8, "mean_absolute_difference_in_changes_between_members_as_percent_of_their_mean_size": 10.0}, "r²SCAN against HSE06": {"on_each_member's_sign": {"agree": 2, "disagree": 0}, "on_each_pair's_order": {"agree": 1, "disagree": 0}, "mean_difference": 0.15, "mean_absolute_difference_as_percent_of_the_mean_size": 12.0, "mean_absolute_difference_in_changes_between_members_as_percent_of_their_mean_size": 57.1}}}, {"quantity": "the formation energy of charge 0, in eV, from the site with its H, with atoms exchanged with their elements", "methods_and_checks": [{"for": ["-1.5%: a dangling bond on Si, backed by three Si, 0.9 Å into the Si from interface 2, squeezed Si(001) under SiO₂ (at H110), from the valence edge of Si"], "about": "Plane-wave PAW DFT, with waves that fade out about a cutoff of 510 eV and end at 561, the one k-point (¼, ¼, ¼) and 0.01 eV of Gaussian smearing. The meta-GGA r²SCAN and the screened hybrid HSE06 each relaxed all the atoms, at a fixed lattice. Each cell is a periodic stack of 200 to 350 atoms or so, and a charge's images are corrected for in a model of layered dielectrics. Each charge has the lowest form that a search found near that site with the charge kept at the defect. Where a level lies outside the stack's gap, one of its charges is only metastable, and may lie several eV over a form that gives its carrier to the bands. A layer's band edges are calculated apart, in the same functional on a k-mesh, and lined up by the potential at its inner atoms. They are the bulk material's, and lack a thin layer's confinement, though a monolayer's are those of the lone sheet. A crystal's have r²SCAN's shift from spin–orbit coupling, which nothing else has, and a glass's lie in the tails of its bands. Against 10 measured levels of dangling bonds at Si and SiC under SiO₂, HSE06 was 0.58 eV off on average (28% of the gap). That failed our check, as it did no better between like cases than predicting no change. On Si its +1/0 levels were on average 0.31 eV too low (28%), and its 0/−1 levels 0.13 eV too high (12%). On SiC those of a C adatom over a second-layer C, which may not be the measured centre, were 2.01 eV too high (62%). Against 46 measured levels of main-group defects in bulk crystals, placed in the middle of such stacks' channels, HSE06 gave a value for 43, and was 0.13 eV off on average (7% of the gap). That missed our marks, but beat predicting no change between like cases. Against 24 measured levels of transition metals placed likewise, HSE06 was 0.18 eV off on average (13% of the gap). That passed our check. Against 9 measured levels in insulators, which are less surely assigned, HSE06 gave a value for 7, and was 0.54 eV off on average (8% of the insulator's calculated gap), mostly too low. That missed our marks, but beat predicting no change between like cases. Against 36 measured valence offsets at insulators, HSE06 was 0.73 eV off on average (36% of their size), mostly too low. That missed our marks, but beat predicting no change between like cases. HSE06's isotropic hyperfine couplings were a median of 22% from 9 measured ones. That missed our marks, but beat predicting no change between like cases. On SiO₂ on squeezed Si(001): The disorder of so small a cell leaves a built-in field of about 0.5 V/nm in the film, in HSE06, which shifts its levels with depth."}, {"for": ["0%: a dangling bond on Si, backed by three Si, 0.9 Å into the Si from interface 2, Si(001) under SiO₂ (at H110), from the valence edge of Si"], "about": "Plane-wave PAW DFT, with waves that fade out about a cutoff of 510 eV and end at 561, the one k-point (¼, ¼, ¼) and 0.01 eV of Gaussian smearing. The meta-GGA r²SCAN and the screened hybrid HSE06 each relaxed all the atoms, at a fixed lattice. Each cell is a periodic stack of 200 to 350 atoms or so, and a charge's images are corrected for in a model of layered dielectrics. Each charge has the lowest form that a search found near that site with the charge kept at the defect. Where a level lies outside the stack's gap, one of its charges is only metastable, and may lie several eV over a form that gives its carrier to the bands. A layer's band edges are calculated apart, in the same functional on a k-mesh, and lined up by the potential at its inner atoms. They are the bulk material's, and lack a thin layer's confinement, though a monolayer's are those of the lone sheet. A crystal's have r²SCAN's shift from spin–orbit coupling, which nothing else has, and a glass's lie in the tails of its bands. Against 10 measured levels of dangling bonds at Si and SiC under SiO₂, HSE06 was 0.58 eV off on average (28% of the gap). That failed our check, as it did no better between like cases than predicting no change. On Si its +1/0 levels were on average 0.31 eV too low (28%), and its 0/−1 levels 0.13 eV too high (12%). On SiC those of a C adatom over a second-layer C, which may not be the measured centre, were 2.01 eV too high (62%). Against 46 measured levels of main-group defects in bulk crystals, placed in the middle of such stacks' channels, HSE06 gave a value for 43, and was 0.13 eV off on average (7% of the gap). That missed our marks, but beat predicting no change between like cases. Against 24 measured levels of transition metals placed likewise, HSE06 was 0.18 eV off on average (13% of the gap). That passed our check. Against 9 measured levels in insulators, which are less surely assigned, HSE06 gave a value for 7, and was 0.54 eV off on average (8% of the insulator's calculated gap), mostly too low. That missed our marks, but beat predicting no change between like cases. Against 36 measured valence offsets at insulators, HSE06 was 0.73 eV off on average (36% of their size), mostly too low. That missed our marks, but beat predicting no change between like cases. HSE06's isotropic hyperfine couplings were a median of 22% from 9 measured ones. That missed our marks, but beat predicting no change between like cases. On SiO₂ on Si(001) (model 3): The disorder of so small a cell leaves a built-in field of about 0.5 V/nm in the film, in HSE06, which shifts its levels with depth."}, {"for": ["+1.5%: a dangling bond on Si, backed by three Si, 0.9 Å into the Si from interface 2, stretched Si(001) under SiO₂ (at H110), from the valence edge of Si"], "about": "Plane-wave PAW DFT, with waves that fade out about a cutoff of 510 eV and end at 561, the one k-point (¼, ¼, ¼) and 0.01 eV of Gaussian smearing. The meta-GGA r²SCAN and the screened hybrid HSE06 each relaxed all the atoms, at a fixed lattice. Each cell is a periodic stack of 200 to 350 atoms or so, and a charge's images are corrected for in a model of layered dielectrics. Each charge has the lowest form that a search found near that site with the charge kept at the defect. Where a level lies outside the stack's gap, one of its charges is only metastable, and may lie several eV over a form that gives its carrier to the bands. A layer's band edges are calculated apart, in the same functional on a k-mesh, and lined up by the potential at its inner atoms. They are the bulk material's, and lack a thin layer's confinement, though a monolayer's are those of the lone sheet. A crystal's have r²SCAN's shift from spin–orbit coupling, which nothing else has, and a glass's lie in the tails of its bands. Against 10 measured levels of dangling bonds at Si and SiC under SiO₂, HSE06 was 0.58 eV off on average (28% of the gap). That failed our check, as it did no better between like cases than predicting no change. On Si its +1/0 levels were on average 0.31 eV too low (28%), and its 0/−1 levels 0.13 eV too high (12%). On SiC those of a C adatom over a second-layer C, which may not be the measured centre, were 2.01 eV too high (62%). Against 46 measured levels of main-group defects in bulk crystals, placed in the middle of such stacks' channels, HSE06 gave a value for 43, and was 0.13 eV off on average (7% of the gap). That missed our marks, but beat predicting no change between like cases. Against 24 measured levels of transition metals placed likewise, HSE06 was 0.18 eV off on average (13% of the gap). That passed our check. Against 9 measured levels in insulators, which are less surely assigned, HSE06 gave a value for 7, and was 0.54 eV off on average (8% of the insulator's calculated gap), mostly too low. That missed our marks, but beat predicting no change between like cases. Against 36 measured valence offsets at insulators, HSE06 was 0.73 eV off on average (36% of their size), mostly too low. That missed our marks, but beat predicting no change between like cases. HSE06's isotropic hyperfine couplings were a median of 22% from 9 measured ones. That missed our marks, but beat predicting no change between like cases. On SiO₂ on stretched Si(001): The disorder of so small a cell leaves a built-in field of about 0.5 V/nm in the film, in HSE06, which shifts its levels with depth."}], "members": [{"member": "-1.5%: a dangling bond on Si, backed by three Si, 0.9 Å into the Si from interface 2, squeezed Si(001) under SiO₂ (at H110), from the valence edge of Si", "HSE06": 1.1, "HISS": 1.17, "r²SCAN": 1.05}, {"member": "0%: a dangling bond on Si, backed by three Si, 0.9 Å into the Si from interface 2, Si(001) under SiO₂ (at H110), from the valence edge of Si", "HSE06": 1.1, "HISS": 1.17, "r²SCAN": 1.05}, {"member": "+1.5%: a dangling bond on Si, backed by three Si, 0.9 Å into the Si from interface 2, stretched Si(001) under SiO₂ (at H110), from the valence edge of Si", "HSE06": 1.1, "HISS": 1.17, "r²SCAN": 1.05}], "agreement": {"margin": 0.05, "all methods": {"on_each_member's_sign": {"agree": 3, "disagree": 0}, "on_each_pair's_order": {"agree": 0, "disagree": 0, "too_close_to_tell": 3}}, "HISS against HSE06": {"on_each_member's_sign": {"agree": 3, "disagree": 0}, "on_each_pair's_order": {"agree": 0, "disagree": 0, "too_close_to_tell": 3}, "mean_difference": 0.07, "mean_absolute_difference_as_percent_of_the_mean_size": 6.4, "mean_absolute_difference_in_changes_between_members_as_percent_of_their_mean_size": null}, "r²SCAN against HSE06": {"on_each_member's_sign": {"agree": 3, "disagree": 0}, "on_each_pair's_order": {"agree": 0, "disagree": 0, "too_close_to_tell": 3}, "mean_difference": -0.05, "mean_absolute_difference_as_percent_of_the_mean_size": 4.5, "mean_absolute_difference_in_changes_between_members_as_percent_of_their_mean_size": null}}}, {"quantity": "the formation energy of charge −1, in eV, from the site with its H, with atoms exchanged with their elements and the Fermi level at the valence edge that each member names", "methods_and_checks": [{"for": ["-1.5%: a dangling bond on Si, backed by three Si, 0.9 Å into the Si from interface 2, squeezed Si(001) under SiO₂ (at H110), from the valence edge of Si"], "about": "Plane-wave PAW DFT, with waves that fade out about a cutoff of 510 eV and end at 561, the one k-point (¼, ¼, ¼) and 0.01 eV of Gaussian smearing. The meta-GGA r²SCAN and the screened hybrid HSE06 each relaxed all the atoms, at a fixed lattice. Each cell is a periodic stack of 200 to 350 atoms or so, and a charge's images are corrected for in a model of layered dielectrics. Each charge has the lowest form that a search found near that site with the charge kept at the defect. Where a level lies outside the stack's gap, one of its charges is only metastable, and may lie several eV over a form that gives its carrier to the bands. A layer's band edges are calculated apart, in the same functional on a k-mesh, and lined up by the potential at its inner atoms. They are the bulk material's, and lack a thin layer's confinement, though a monolayer's are those of the lone sheet. A crystal's have r²SCAN's shift from spin–orbit coupling, which nothing else has, and a glass's lie in the tails of its bands. Against 10 measured levels of dangling bonds at Si and SiC under SiO₂, HSE06 was 0.58 eV off on average (28% of the gap). That failed our check, as it did no better between like cases than predicting no change. On Si its +1/0 levels were on average 0.31 eV too low (28%), and its 0/−1 levels 0.13 eV too high (12%). On SiC those of a C adatom over a second-layer C, which may not be the measured centre, were 2.01 eV too high (62%). Against 46 measured levels of main-group defects in bulk crystals, placed in the middle of such stacks' channels, HSE06 gave a value for 43, and was 0.13 eV off on average (7% of the gap). That missed our marks, but beat predicting no change between like cases. Against 24 measured levels of transition metals placed likewise, HSE06 was 0.18 eV off on average (13% of the gap). That passed our check. Against 9 measured levels in insulators, which are less surely assigned, HSE06 gave a value for 7, and was 0.54 eV off on average (8% of the insulator's calculated gap), mostly too low. That missed our marks, but beat predicting no change between like cases. Against 36 measured valence offsets at insulators, HSE06 was 0.73 eV off on average (36% of their size), mostly too low. That missed our marks, but beat predicting no change between like cases. HSE06's isotropic hyperfine couplings were a median of 22% from 9 measured ones. That missed our marks, but beat predicting no change between like cases. On SiO₂ on squeezed Si(001): The disorder of so small a cell leaves a built-in field of about 0.5 V/nm in the film, in HSE06, which shifts its levels with depth."}, {"for": ["0%: a dangling bond on Si, backed by three Si, 0.9 Å into the Si from interface 2, Si(001) under SiO₂ (at H110), from the valence edge of Si"], "about": "Plane-wave PAW DFT, with waves that fade out about a cutoff of 510 eV and end at 561, the one k-point (¼, ¼, ¼) and 0.01 eV of Gaussian smearing. The meta-GGA r²SCAN and the screened hybrid HSE06 each relaxed all the atoms, at a fixed lattice. Each cell is a periodic stack of 200 to 350 atoms or so, and a charge's images are corrected for in a model of layered dielectrics. Each charge has the lowest form that a search found near that site with the charge kept at the defect. Where a level lies outside the stack's gap, one of its charges is only metastable, and may lie several eV over a form that gives its carrier to the bands. A layer's band edges are calculated apart, in the same functional on a k-mesh, and lined up by the potential at its inner atoms. They are the bulk material's, and lack a thin layer's confinement, though a monolayer's are those of the lone sheet. A crystal's have r²SCAN's shift from spin–orbit coupling, which nothing else has, and a glass's lie in the tails of its bands. Against 10 measured levels of dangling bonds at Si and SiC under SiO₂, HSE06 was 0.58 eV off on average (28% of the gap). That failed our check, as it did no better between like cases than predicting no change. On Si its +1/0 levels were on average 0.31 eV too low (28%), and its 0/−1 levels 0.13 eV too high (12%). On SiC those of a C adatom over a second-layer C, which may not be the measured centre, were 2.01 eV too high (62%). Against 46 measured levels of main-group defects in bulk crystals, placed in the middle of such stacks' channels, HSE06 gave a value for 43, and was 0.13 eV off on average (7% of the gap). That missed our marks, but beat predicting no change between like cases. Against 24 measured levels of transition metals placed likewise, HSE06 was 0.18 eV off on average (13% of the gap). That passed our check. Against 9 measured levels in insulators, which are less surely assigned, HSE06 gave a value for 7, and was 0.54 eV off on average (8% of the insulator's calculated gap), mostly too low. That missed our marks, but beat predicting no change between like cases. Against 36 measured valence offsets at insulators, HSE06 was 0.73 eV off on average (36% of their size), mostly too low. That missed our marks, but beat predicting no change between like cases. HSE06's isotropic hyperfine couplings were a median of 22% from 9 measured ones. That missed our marks, but beat predicting no change between like cases. On SiO₂ on Si(001) (model 3): The disorder of so small a cell leaves a built-in field of about 0.5 V/nm in the film, in HSE06, which shifts its levels with depth."}, {"for": ["+1.5%: a dangling bond on Si, backed by three Si, 0.9 Å into the Si from interface 2, stretched Si(001) under SiO₂ (at H110), from the valence edge of Si"], "about": "Plane-wave PAW DFT, with waves that fade out about a cutoff of 510 eV and end at 561, the one k-point (¼, ¼, ¼) and 0.01 eV of Gaussian smearing. The meta-GGA r²SCAN and the screened hybrid HSE06 each relaxed all the atoms, at a fixed lattice. Each cell is a periodic stack of 200 to 350 atoms or so, and a charge's images are corrected for in a model of layered dielectrics. Each charge has the lowest form that a search found near that site with the charge kept at the defect. Where a level lies outside the stack's gap, one of its charges is only metastable, and may lie several eV over a form that gives its carrier to the bands. A layer's band edges are calculated apart, in the same functional on a k-mesh, and lined up by the potential at its inner atoms. They are the bulk material's, and lack a thin layer's confinement, though a monolayer's are those of the lone sheet. A crystal's have r²SCAN's shift from spin–orbit coupling, which nothing else has, and a glass's lie in the tails of its bands. Against 10 measured levels of dangling bonds at Si and SiC under SiO₂, HSE06 was 0.58 eV off on average (28% of the gap). That failed our check, as it did no better between like cases than predicting no change. On Si its +1/0 levels were on average 0.31 eV too low (28%), and its 0/−1 levels 0.13 eV too high (12%). On SiC those of a C adatom over a second-layer C, which may not be the measured centre, were 2.01 eV too high (62%). Against 46 measured levels of main-group defects in bulk crystals, placed in the middle of such stacks' channels, HSE06 gave a value for 43, and was 0.13 eV off on average (7% of the gap). That missed our marks, but beat predicting no change between like cases. Against 24 measured levels of transition metals placed likewise, HSE06 was 0.18 eV off on average (13% of the gap). That passed our check. Against 9 measured levels in insulators, which are less surely assigned, HSE06 gave a value for 7, and was 0.54 eV off on average (8% of the insulator's calculated gap), mostly too low. That missed our marks, but beat predicting no change between like cases. Against 36 measured valence offsets at insulators, HSE06 was 0.73 eV off on average (36% of their size), mostly too low. That missed our marks, but beat predicting no change between like cases. HSE06's isotropic hyperfine couplings were a median of 22% from 9 measured ones. That missed our marks, but beat predicting no change between like cases. On SiO₂ on stretched Si(001): The disorder of so small a cell leaves a built-in field of about 0.5 V/nm in the film, in HSE06, which shifts its levels with depth."}], "members": [{"member": "-1.5%: a dangling bond on Si, backed by three Si, 0.9 Å into the Si from interface 2, squeezed Si(001) under SiO₂ (at H110), from the valence edge of Si", "HSE06": 1.9, "HISS": 2.31, "r²SCAN": 1.59}, {"member": "0%: a dangling bond on Si, backed by three Si, 0.9 Å into the Si from interface 2, Si(001) under SiO₂ (at H110), from the valence edge of Si", "HSE06": 2.04, "HISS": 2.44, "r²SCAN": 1.73}, {"member": "+1.5%: a dangling bond on Si, backed by three Si, 0.9 Å into the Si from interface 2, stretched Si(001) under SiO₂ (at H110), from the valence edge of Si", "HSE06": 1.97, "HISS": 2.37, "r²SCAN": 1.66}], "agreement": {"margin": 0.05, "all methods": {"on_each_member's_sign": {"agree": 3, "disagree": 0}, "on_each_pair's_order": {"agree": 3, "disagree": 0}}, "HISS against HSE06": {"on_each_member's_sign": {"agree": 3, "disagree": 0}, "on_each_pair's_order": {"agree": 3, "disagree": 0}, "mean_difference": 0.403, "mean_absolute_difference_as_percent_of_the_mean_size": 20.5, "mean_absolute_difference_in_changes_between_members_as_percent_of_their_mean_size": 7.1}, "r²SCAN against HSE06": {"on_each_member's_sign": {"agree": 3, "disagree": 0}, "on_each_pair's_order": {"agree": 3, "disagree": 0}, "mean_difference": -0.31, "mean_absolute_difference_as_percent_of_the_mean_size": 15.7, "mean_absolute_difference_in_changes_between_members_as_percent_of_their_mean_size": 0.0}}}]}